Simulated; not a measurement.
{"material": "amorphous Fe₆₆B₃₄", "nominal_atomic_percent": {"B": 34.0, "Fe": 66.0}, "how_its_cells_were_made": "The learned potential PET-OMat-S 1.0 cooled 4 melts of about 100 atoms (starting temperature 2300 to 2500 K) at 62 to 69 K/ps, with its pressure corrected to DFT's, to 45% of their starting temperature, and then to 300 K in a few ps. VASP, in r²SCAN at one k-point, with collinear spin from a ferromagnetic start, then relaxed each glass's atoms and volume at 0 K. So fast a quench leaves more disorder than a real glass has, and the composition may really crystallise or unmix.", "cell": "Number 1 of 4. One cell's values scatter about the glass's.", "atoms_in_the_cell": {"B": 34, "Fe": 66}, "structure": {"method": "A learned potential's quench, relaxed in r²SCAN by VASP.", "cubic_cell_side_angstrom": 9.828, "positions_angstrom": {"B": [[7.42, 8.55, 8.04], [6.58, 0.42, 4.18], [0.56, 1.09, 5.11], [6.54, 4.59, 1.42], [7.8, 4.17, 6.2], [0.28, 0.53, 1.11], [2.93, 5.48, 9.43], [7.62, 7.07, 7.16], [0.82, 2.77, 8.86], [4.68, 9.62, 9.47], [5.7, 0.97, 2.74], [1.19, 8.17, 6.74], [7.96, 5.04, 2.53], [4.96, 3.72, 7.91], [9.74, 6.36, 9.46], [7.68, 3.36, 1.84], [8.14, 7.97, 1.29], [1.92, 8.6, 8.33], [7.47, 1.64, 8.87], [0.37, 7.08, 3.88], [5.71, 7.4, 4.0], [3.16, 9.15, 5.15], [1.98, 2.92, 2.93], [4.43, 2.64, 0.57], [0.25, 9.69, 6.44], [9.6, 3.92, 6.24], [2.23, 1.9, 8.28], [6.83, 0.86, 5.82], [2.73, 8.19, 1.49], [3.59, 5.6, 2.92], [2.83, 4.6, 5.7], [4.65, 8.0, 5.34], [3.9, 9.23, 8.02], [1.21, 7.78, 2.49]], "Fe": [[1.16, 8.98, 4.66], [6.03, 1.12, 0.66], [3.18, 7.77, 6.71], [4.73, 0.26, 6.21], [9.12, 5.6, 7.41], [3.14, 4.07, 1.54], [8.58, 9.81, 4.64], [5.6, 3.01, 2.2], [2.24, 6.26, 1.33], [4.33, 1.62, 8.51], [6.73, 8.94, 2.55], [6.67, 5.1, 7.8], [4.38, 9.38, 1.58], [8.58, 2.31, 5.36], [3.7, 1.69, 2.34], [7.94, 7.14, 3.61], [8.7, 3.19, 8.05], [4.62, 7.15, 2.12], [2.71, 1.33, 4.58], [2.61, 0.15, 9.78], [1.57, 6.58, 8.34], [6.16, 0.19, 8.08], [0.46, 0.63, 8.73], [1.59, 2.19, 0.92], [6.46, 2.47, 7.05], [3.22, 3.55, 9.05], [6.9, 6.06, 5.49], [5.48, 7.52, 7.56], [2.33, 0.27, 6.89], [7.78, 1.46, 2.7], [5.68, 5.26, 3.27], [0.02, 3.86, 2.36], [8.19, 9.69, 0.09], [1.69, 5.25, 3.55], [5.3, 4.26, 5.86], [6.73, 8.56, 5.65], [1.99, 0.0, 2.43], [9.53, 6.35, 1.84], [9.16, 5.22, 4.57], [8.33, 0.5, 7.21], [2.89, 7.63, 3.69], [3.67, 3.72, 3.97], [1.23, 3.34, 4.89], [8.94, 2.27, 0.51], [0.36, 1.52, 3.11], [9.36, 8.99, 2.52], [0.9, 4.57, 9.83], [6.36, 3.32, 9.52], [9.48, 8.14, 8.09], [8.28, 4.79, 0.27], [4.08, 6.07, 4.94], [4.68, 9.42, 3.85], [1.52, 4.26, 7.39], [6.82, 6.51, 1.6], [7.81, 6.94, 9.28], [9.15, 7.62, 5.74], [6.11, 8.29, 0.19], [7.27, 3.72, 4.08], [1.44, 6.22, 5.74], [3.47, 2.73, 6.52], [0.74, 2.06, 6.84], [3.6, 7.59, 9.45], [5.2, 5.6, 9.74], [0.78, 8.28, 0.43], [3.79, 5.48, 7.48], [5.42, 2.1, 4.54]]}}, "density": {"method": "The volume that VASP's r²SCAN gave after the learned potential's quench.", "known_error": "Against 31 measured amorphous metals it was 3% high on average, and its root-mean-square error in a change was 9%.", "g_per_cm3": 7.09}}